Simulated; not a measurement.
{"formula": "EuMg2Cu9", "space_group": "P6_3/mmc", "property": "electric field gradients and quadrupole couplings", "method": {"name": "r²SCAN", "program": "dft", "known_error": "In our tests on 74 crystals, none a known magnet or with a U, 83 quadrupole couplings lay typically 10% from the measured ones, but small ones can be far off, and in four salts with nearly degenerate d orbitals Fe's Mössbauer splittings were mostly 1.6 to 3 times too large."}, "notes": ["The gradients are for atoms at rest. Vzz is the tensor's principal value of largest size. A coupling is the size of eQVzz/h, for the isotope's tabulated quadrupole moment Q (Stone, IAEA, INDC(NDS)-0833, 2021). A site's number counts its element's sites in the structure's order.", "Spin–orbit coupling is left out, which can move the gradients at and beside Eu. In our tests it moved some heavy elements' by next to nothing, and Bi's in Bi₂Se₃ by over half.", "We haven't compared a gradient at Eu with measurement, so the known error doesn't cover it.", "The gradients are those of the magnetic state, whose order, uneven filling of the orbitals or slight distortion can give a site a gradient or an asymmetry that the structure's symmetry forbids. Where it makes a site's atoms differ, the largest is given. An NQR line leaves out the hyperfine field of that order, which would split it.", "The remaining notes are on the crystal's structure and ground state.", "r²SCAN puts Eu's filled 4f levels too high, which narrows the gap of a compound of divalent Eu or closes it, and its volume can be 5% too small. It also binds trivalent Eu too weakly, by about 0.6 eV for each Eu atom beyond its usual error, in our test against measurement.", "r²SCAN can choose the wrong magnetic order in a metal."], "caution": "Some of these results are doubtful; see the notes after them.", "values": {"sites": {"Eu": {"Vzz_1e21_V_per_m2": 5.86, "asymmetry": 0.0, "isotope": "151Eu", "quadrupole_coupling_size_MHz": 128, "highest_NQR_line_MHz": 38.4}, "Mg": {"Vzz_1e21_V_per_m2": 0.08, "asymmetry": 0.0, "isotope": "25Mg", "quadrupole_coupling_size_MHz": 0.382, "highest_NQR_line_MHz": 0.115}, "Cu1": {"Vzz_1e21_V_per_m2": -4.17, "asymmetry": 0.0, "Vzz_axis": "along c", "isotope": "63Cu", "quadrupole_coupling_size_MHz": 22.2, "highest_NQR_line_MHz": 11.1}, "Cu2": {"Vzz_1e21_V_per_m2": -4.34, "asymmetry": 0.0, "Vzz_axis": "along c", "isotope": "63Cu", "quadrupole_coupling_size_MHz": 23.1, "highest_NQR_line_MHz": 11.5}, "Cu3": {"Vzz_1e21_V_per_m2": -5.38, "asymmetry": 0.0, "Vzz_axis": "along c", "isotope": "63Cu", "quadrupole_coupling_size_MHz": 28.6, "highest_NQR_line_MHz": 14.3}, "Cu4": {"Vzz_1e21_V_per_m2": -4.51, "asymmetry": 0.45, "Vzz_axis": "at 40° to its shortest bond (to Cu)", "isotope": "63Cu", "quadrupole_coupling_size_MHz": 24.0, "highest_NQR_line_MHz": 12.4}}}, "structure": {"cell": {"a": 5.018, "c": 15.992}, "sites": [["Eu", "2c", "1/3", "2/3", 0.25], ["Mg", "4f", "1/3", "2/3", 0.0315], ["Cu", "2a", 0, 0, 0], ["Cu", "2b", 0, 0, 0.25], ["Cu", "2d", "1/3", "2/3", 0.75], ["Cu", "12k", 0.168, 0.336, 0.6225]], "relaxed_in": "r²SCAN", "starting_structure": "a calculated one from the Materials Project"}, "ground_state": {"method": "r²SCAN", "program": "dft", "energy_above_hull_meV_per_atom": 0, "magnetic_order": "antiferromagnetic", "kind_of_order_is_decided_in_this_method": false}, "notes_on_the_results": {"notes": ["By Löwdin's projections, Cu2's d orbitals hold 9.77 electrons, and dxy + dx²−y² − (dxz + dyz)/2 − dz² is +0.01, with z along the axis of Vzz; Cu3's d orbitals hold 9.76 electrons, and dxy + dx²−y² − (dxz + dyz)/2 − dz² is +0.02, with z along the axis of Vzz; Cu4's d orbitals hold 9.80 electrons, and dxy + dx²−y² − (dxz + dyz)/2 − dz² is +0.02, with z along the axis of Vzz. These counts move charge from anions to cations, so they compare only between sites with like neighbours, and to about 0.03 electron. A positive imbalance makes Vzz more positive, but uneven p orbitals, which aren't counted, often outweigh it.", "At Eu and Mg, a coarser mesh of k-points may change the gradient by up to a quarter, or by 0.04 × 10²¹ V/m² where it is small.", "The remaining notes are on the crystal's structure and ground state.", "The magnetic order is undecided, since the lowest states are too close to rank with confidence."]}, "run_times": {"this_property": ["r²SCAN single point with electric field gradients, 2 runs (24 atoms, spin-polarised): 2.5 min (400 k-points) and 4.3 min (676 k-points) on 16 vCPUs (Intel Xeon).", "r²SCAN single point (24 atoms, 400 k-points, spin-polarised): 3.2 min on 16 vCPUs (Intel Xeon).", "Together these used 2.7 vCPU-hours."]}}